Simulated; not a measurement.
{"formula": "FeV2Se4", "space_group": "Cm", "property": "magnetic ground state among collinear orders", "method": {"name": "r²SCAN", "program": "dft", "known_error": "On insulators without a U in our tests, it told rightly whether a magnet has a net moment or is an antiferromagnet in 124 of 135, missed measured ordered moments by 0.4 μB on average, and gave an order to 9 of 22 that really have none. Its competing phases and elements may have used one too. Put on one zero, their energies agreed within 0.13 meV per atom in nine of ten, but about one magnetic run in fifty ended in another state."}, "notes": ["The moments are spins alone, and a site's is that within a sphere whose radius is about 0.4 of its atom's shortest bond.", "A label such as V1 counts that element's sites, in the structure's order.", "r²SCAN's large moments can open a gap in a chalcogenide or pnictide of Fe, Co or Ni that is really a metal, as FeSe is, though a real gap may also be over twice as wide."], "caution": "Some of these results are doubtful; see the notes after them.", "values": {"magnetic_order": "ferrimagnetic", "kind_of_order_is_decided_in_this_method": true, "net_moment_μB_per_formula_unit": 0.0, "site_moments_μB": {"Fe": 3.47, "V1": -1.84, "V2": -1.85, "Se1": 0.13, "Se2": 0.18, "Se3": 0.17, "Se4": 0.11}, "list_of_orders": [{"order": "the ground state's order (spins opposed in all of the Fe–V2 pairs at 3.01 Å, none of the V1–V2 pairs at 3.06 Å, all of the Fe–V1 pairs at 3.17 Å and all of the Fe–V2 pairs at 4.28 Å)", "energy_meV_per_magnetic_atom": -72}, {"order": "spins opposed in all of the Fe–V2 pairs at 3.01 Å, none of the V1–V2 pairs at 3.06 Å, all of the Fe–V1 pairs at 3.17 Å and none of the Fe–V2 pairs at 4.28 Å", "energy_meV_per_magnetic_atom": -63}, {"order": "spins opposed in all of the Fe–V2 pairs at 3.01 Å, none of the V1–V2 pairs at 3.06 Å, none of the Fe–V1 pairs at 3.17 Å and all of the Fe–V2 pairs at 4.28 Å", "energy_meV_per_magnetic_atom": -42}, {"order": "spins opposed in all of the Fe–V2 pairs at 3.01 Å, all of the V1–V2 pairs at 3.06 Å, none of the Fe–V1 pairs at 3.17 Å and all of the Fe–V2 pairs at 4.28 Å", "energy_meV_per_magnetic_atom": 0}]}, "structure": {"cell": {"a": 13.192, "b": 3.611, "c": 6.336, "beta": 116.96}, "sites": [["Fe", "2a", 0, 0, 0], ["V", "2a", 0.2584, 0, 0.3253], ["V", "2a", 0.516, 0, 0.6212], ["Se", "2a", 0.1473, 0, 0.8687], ["Se", "2a", 0.3701, 0, 0.7665], ["Se", "2a", 0.6212, 0, 0.3417], ["Se", "2a", 0.8952, 0, 0.3003]], "relaxed_in": "r²SCAN", "starting_structure": "a calculated one from the Materials Project"}, "ground_state": {"method": "r²SCAN", "program": "dft", "energy_above_hull_meV_per_atom": 25}, "notes_on_the_results": {"notes": ["By their coarse meshes of k-points, the list's energies can be several meV off.", "Spins are parallel out to 3.05 Å, and opposed in all of the Fe–V1 pairs at 3.08 Å and in all of the Fe–V2 pairs at 3.09 Å.", "This is the lowest state found from 25 collinear starts. The list's distances and energies, per Fe or V atom, are from rougher runs with fewer k-points, on the structure relaxed from parallel spins. With the two compared states relaxed and with the full k-points, this state lies 83 meV per Fe or V atom below the state that parallel spins led to. Some spins of a parallel start turned over by themselves, so there is no relaxed parallel state to compare with. The list leaves out further states, from −41 up."]}}